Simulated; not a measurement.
{"formula": "C20H39N5O7", "space_group": "P1", "property": "effective masses", "method": {"name": "r²SCAN+rVV10 without spin–orbit coupling or phonons, as the bare bands' conductivity masses, averaged over each edge's carriers at 300 K", "program": "The DFT code and BoltzTraP2 26.3.1"}, "notes": ["A carrier's mass is the harmonic mean over directions.", "The distance to the next band is the least at one k-point, among the states within 0.1 eV of the edge.", "A density-of-states mass gives the effective density of states at 300 K, and can lie under the conductivity mass where a band isn't parabolic.", "Values are capped at 50 mₑ. A heavier mass is only rough, and the interpolation's noise can make it far too light.", "Coordinates of k are in the reciprocal axes of the conventional cell.", "The remaining notes are on the crystal's structure and ground state.", "In a crystal of molecules, the gap in r²SCAN+rVV10 was typically 35 to 45% narrower than by G₀W₀ in our tests."], "structure": {"cell": {"a": 5.729, "b": 6.677, "c": 15.087, "alpha": 98.5, "beta": 93.67, "gamma": 95.67}, "sites": [["C", "1a", 0, 0, 0], ["C", "1a", 0.0175, 0.0143, 0.6445], ["C", "1a", 0.0768, 0.6648, 0.8071], ["C", "1a", 0.0438, 0.2592, 0.1321], ["C", "1a", 0.1726, 0.042, 0.8285], ["C", "1a", 0.2037, 0.6947, 0.5272], ["C", "1a", 0.1341, 0.4695, 0.1138], ["C", "1a", 0.2952, 0.5132, 0.3789], ["C", "1a", 0.3292, 0.7824, 0.6191], ["C", "1a", 0.3525, 0.0191, 0.7577], ["C", "1a", 0.4614, 0.9605, 0.2845], ["C", "1a", 0.4938, 0.2216, 0.7527], ["C", "1a", 0.7017, 0.7241, 0.9184], ["C", "1a", 0.6953, 0.0831, 0.3189], ["C", "1a", 0.6859, 0.2258, 0.0257], ["C", "1a", 0.8181, 0.0116, 0.4006], ["C", "1a", 0.8662, 0.9118, 0.9092], ["C", "1a", 0.8981, 0.8923, 0.2013], ["C", "1a", 0.8991, 0.2673, 0.2145], ["C", "1a", 0.9938, 0.5415, 0.5352], ["H", "1a", 0.0499, 0.4152, 0.5667], ["H", "1a", -0.021, -0.0085, 0.5721], ["H", "1a", -0.0682, 0.5933, 0.7584], ["H", "1a", 0.0508, 0.9042, 0.1628], ["H", "1a", -0.0097, 0.5595, 0.1018], ["H", "1a", 0.1482, 0.8152, 0.4915], ["H", "1a", 0.1921, 0.3666, 0.3773], ["H", "1a", 0.1928, 0.1733, 0.1423], ["H", "1a", 0.2391, 0.6638, 0.7738], ["H", "1a", 0.1875, 0.619, 0.3521], ["H", "1a", 0.2335, 0.454, 0.0542], ["H", "1a", 0.2479, 0.5527, 0.1708], ["H", "1a", 0.271, 0.1595, 0.4896], ["H", "1a", 0.3301, -0.018, 0.333], ["H", "1a", 0.3806, 0.335, 0.7363], ["H", "1a", 0.447, 0.4942, 0.3395], ["H", "1a", 0.4401, 0.4784, 0.5038], ["H", "1a", 0.3979, 0.01, 0.2224], ["H", "1a", 0.4729, 0.9109, 0.7746], ["H", "1a", 0.4814, 0.7986, 0.2693], ["H", "1a", 0.5226, 0.7083, 0.4715], ["H", "1a", 0.5921, 0.281, 0.817], ["H", "1a", 0.5286, 0.1246, 0.5057], ["H", "1a", 0.6159, 0.2002, 0.7005], ["H", "1a", 0.5405, 0.1058, 0.007], ["H", "1a", 0.5621, 0.7686, 0.9609], ["H", "1a", 0.6191, 0.6493, 0.8532], ["H", "1a", 0.6367, 0.3289, 0.0828], ["H", "1a", 0.6668, 0.2413, 0.342], ["H", "1a", 0.7109, 0.3118, 0.9701], ["H", "1a", 0.7646, 0.0273, 0.8867], ["H", "1a", 0.7968, 0.615, 0.9492], ["H", "1a", 0.7476, 0.8186, 0.1555], ["H", "1a", 0.9298, 0.794, 0.2513], ["H", "1a", 0.8662, 0.6151, 0.5758], ["H", "1a", 0.867, 0.9442, 0.6742], ["H", "1a", 0.9063, 0.4805, 0.4689], ["H", "1a", 1.0927, 0.5733, 0.8609], ["H", "1a", 1.0402, 0.1778, 0.6689], ["O", "1a", 0.0367, 0.0493, 0.4128], ["O", "1a", 0.146, 0.2113, 0.8693], ["O", "1a", 0.1847, 0.9344, 0.0226], ["O", "1a", 0.4173, 0.2216, 0.5243], ["O", "1a", 0.5096, 0.713, 0.6445], ["O", "1a", 0.6882, 0.9285, 0.4527], ["O", "1a", 0.8318, 0.4292, 0.249], ["N", "1a", 0.0399, 0.8727, 0.8433], ["N", "1a", 0.2319, 0.93, 0.6701], ["N", "1a", 0.3836, 0.5972, 0.4731], ["N", "1a", 0.8499, 0.09, 0.2461], ["N", "1a", 0.9017, 0.1446, 0.0533]], "relaxed_in": "r²SCAN+rVV10", "starting_structure": "a measured one from the Crystallography Open Database"}, "values": {"electron_mass_mₑ": 35, "electron_masses_by_direction_mₑ": {"at 2° from a": 16, "at 7° from [011]": "over 50", "at 22° from b": "over 50"}, "electron_density_of_states_mass_mₑ": 12, "effective_density_of_conduction_states_at_300_K_per_cm3": 9.8e+20, "conduction_bottom_at": "zone-boundary point k = (0, 0.5, −0.5)", "distance_to_the_next_conduction_band_eV": 0.1, "hole_mass_mₑ": 12, "hole_masses_by_direction_mₑ": {"at 4° from a": 4.8, "at 9° from b": 22, "normal to the ab plane": "over 50"}, "hole_density_of_states_mass_mₑ": 6.9, "effective_density_of_valence_states_at_300_K_per_cm3": 4.5e+20, "valence_top_at": "zone-boundary point k = (0, 0.5, −0.5)", "distance_to_the_next_valence_band_eV": 0.07}, "ground_state": {"method": "r²SCAN+rVV10", "program": "dft", "energy_above_hull_meV_per_atom": 129, "magnetic_order": "none"}, "notes_on_the_results": {"notes": ["Electrons, whose edge lies at the zone-boundary point k = (0, 0.5, −0.5): 15.6 mₑ at 2° from a, 64 at 7° from [011] and 210 at 22° from b, with a harmonic mean of 35.5. Their density-of-states mass, with all bands and valleys, is 11.5 mₑ. At the edge's own wavevector, the next band lies 0.12 eV higher. Among the states within 0.1 eV of the edge, that vertical distance falls to about 0.10 eV.", "Holes, whose edge lies at the zone-boundary point k = (0, 0.5, −0.5): 4.85 mₑ at 4° from a, 21.6 at 9° from b and 230 normal to the ab plane, with a harmonic mean of 11.7. Their density-of-states mass, with all bands and valleys, is 6.87 mₑ. At the edge's own wavevector, the next band lies 0.15 eV lower. Among the states within 0.1 eV of the edge, that vertical distance falls to about 0.07 eV.", "The remaining notes are on the crystal's structure and ground state.", "Its volume ends 7% smaller than in the measured structure from which it began. The calculation leaves out thermal and zero-point expansion."], "on_the_method": {"known_error": "We have no test on crystals of molecules or on bands as narrow as its electrons' and holes', whose masses depend strongly on the functional, and whose real carriers often hop as small polarons."}}, "run_times": {"this_property": ["r²SCAN+rVV10 single point with band energies, 4 runs (71 atoms, 18 k-points): from 29 s (bands at 51 k-points) to 3.2 min (bands at 320 k-points) on 16 vCPUs, summing to 7.8 min.", "BoltzTraP2, band interpolation and Boltzmann transport (71 atoms, 8 bands, 161 irreducible k-points): 4 s on 4 vCPUs (AMD EPYC).", "Together these used 2.1 vCPU-hours."]}}